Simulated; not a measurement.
{"formula": "Cr2NiPt6", "space_group": "Fmmm", "property": "magnetic moments under pressure", "method": {"name": "r²SCAN, from cells of slightly less and more volume with the shape and atoms relaxed, at 0 K", "program": "dft", "known_error": "In our tests of r²SCAN on three strongly magnetic metals, the net moment's fall with pressure was within 12% of the measured one in two of them, but three times too small in YFe₂, and in 29 crystals whose d ln m/d ln V was 1 or more, another meta-GGA found no magnetic order in half, and typically differed by a factor of two in the rest."}, "notes": ["The values leave out spin–orbit coupling.", "The remaining notes are on the crystal's structure and ground state.", "r²SCAN puts the magnetic metals Cr, Fe and Co too low in energy beside many of their compounds, so one that has been made can seem unstable, most of all where that element is among its competing phases.", "r²SCAN can give a metal moments that are too large, or that the real one lacks, and can choose the wrong order."], "values": {"log_moment_slope_with_log_volume": 1.16, "hydrostatic_bulk_modulus_GPa": 229}, "structure": {"cell": {"a": 3.875, "b": 11.458, "c": 11.611}, "sites": [["Cr", "8i", 0, 0, 0.3341], ["Ni", "4a", 0, 0, 0], ["Pt", "8h", 0, 0.3422, 0], ["Pt", "16m", 0, 0.1574, 0.1665]], "relaxed_in": "r²SCAN", "starting_structure": "a calculated one from the Alexandria database"}, "ground_state": {"method": "r²SCAN", "program": "dft", "energy_above_hull_meV_per_atom": 3, "magnetic_order": "antiferromagnetic"}, "notes_on_the_results": {"notes": ["With 2% less and more volume (steps of 0.02 in ln V), and the shape and atoms relaxed, in the same magnetic order, the pressure changes by +4.81 and −4.33 GPa, which is a bulk modulus of 229 GPa. Each 1% of volume changes a by 0.31%, b by 0.38% and c by 0.30%.", "The integral of the spin density's size, which is 0.88 μB per atom, changes by −2.37% when squeezed and by +2.28% when stretched, so d ln m/d ln V is 1.16."]}, "run_times": {"this_property": ["r²SCAN relaxation in a fixed cell, 6 runs (18 atoms, 324 k-points, spin-polarised): from 24 s to 72 s (both of those: 3 steps) on 16 vCPUs, summing to 5.0 min."]}}